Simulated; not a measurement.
{"formula": "Mg2Ti3O8", "space_group": "C2/m", "property": "band gap", "method": {"name": "HSE06, without phonons or spin–orbit coupling, but for the values that name the coupling", "program": "dft"}, "notes": ["HSE06's band edges were sought on its k-mesh, at points where the ground state's bands lie at or near their edges, and where its own levels pointed to a narrower gap. So a place that symmetry doesn't fix is usually taken from those bands, and is only rough.", "Coordinates of k are in the reciprocal axes of the conventional cell."], "values": {"band_gap_eV": 4.11, "gap_type": "indirect", "valence_top_at": "near k = (0, 0.5, 0)", "conduction_bottom_at": "zone-boundary point k = (0, 0, 0.5)", "least_direct_gap_eV": 4.23, "least_direct_gap_at": "near k = (0.23, 0, −0.46)", "band_gap_with_spin_orbit_eV": 4.11}, "structure": {"cell": {"a": 10.329, "b": 5.924, "c": 4.931, "beta": 110.89}, "sites": [["Mg", "4i", 0.2763, 0, 0.8487], ["Ti", "2a", 0, 0, 0], ["Ti", "4h", 0, 0.267, 0.5], ["O", "4i", 0.1077, 0, 0.4168], ["O", "4i", 0.3946, 0, 0.5806], ["O", "8j", 0.1152, 0.2255, 0.9042]], "relaxed_in": "r²SCAN", "starting_structure": "a calculated one from the Alexandria database"}, "ground_state": {"method": "r²SCAN", "program": "dft", "energy_above_hull_meV_per_atom": 62, "band_gap_eV": 2.94, "magnetic_order": "none"}, "notes_on_the_results": {"notes": ["Spin–orbit coupling doesn't change the gap in r²SCAN on this structure, and so is taken not to change HSE06's.", "The remaining notes are on the crystal's structure and ground state.", "Another structure of this formula, one from the Materials Project in space group P6_3mc, lies 14 meV per atom below the crystal."], "on_the_method": {"known_error": "In our tests on 35 oxides of early transition metals to which it gave over 4 eV, HSE06's gap was always wider than the measured one, mostly an edge of absorption, by 1.0 eV on average."}}, "run_times": {"this_property": ["HSE06 single point with band energies (13 atoms, 64 k-points, bands at 3 k-points): 17 s on 16 vCPUs (AMD EPYC).", "r²SCAN+SOC single point with band energies (13 atoms, 72 k-points, with a search for the band edges over many further k-points): 13 s on 16 vCPUs (AMD EPYC).", "Together these used 8.0 vCPU-minutes.", "Of these, the runs added for a study of the band edges with spin–orbit coupling (methods run: r²SCAN+SOC) used 3.5 vCPU-minutes.", "A calculation may also rest on runs that weren't added for it."]}}